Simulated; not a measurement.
{"formula": "NaNb3O8", "space_group": "Pmmn", "property": "elastic stiffness", "method": {"name": "r²SCAN, from the stresses under strains of about 1% with the atoms relaxed, at 0 K", "program": "dft", "known_error": "In our tests of r²SCAN on semiconductors and insulators without moments, the bulk modulus was typically 6% from the measured one (167 crystals), and the shear modulus 4%, mostly too high (57)."}, "notes": ["The constants are the independent ones, in Voigt's notation, with x along a and y in the plane of a and b.", "The first three moduli are a polycrystal's, as Hill's means of Reuss's and Voigt's bounds, and they give the sound speeds and the Debye temperature. The hydrostatic bulk modulus is a single crystal's, in the limit of zero pressure. The minimum conductivity is Cahill's estimate of what vibrations alone would carry in the same solid fully disordered, at high temperature, and isn't the crystal's.", "An elastically stable crystal can still have unstable vibrations.", "The remaining notes are on the crystal's structure and ground state.", "A real form can lie above another if it is made at high pressure or temperature. DFT can also misrank two forms, as r²SCAN puts rutile above anatase, and hcp Co above bcc.", "In a wide-gap oxide of Ti, V, Nb, Ta, Mo or W, the gap in r²SCAN is typically 0 to 15% below the measured edge of absorption, by our tests."], "caution": "Some of these results are doubtful; see the notes after them.", "values": {"bulk_modulus_GPa": 67.5, "shear_modulus_GPa": 25.1, "young_modulus_GPa": 67.1, "poisson_ratio": 0.33, "elastically_stable": true, "elastic_constants_GPa": {"C11": 229, "C12": 52.1, "C13": 35.0, "C22": 137, "C23": 39.5, "C33": 67.4, "C44": 7.0, "C55": 14.3, "C66": 41.6}, "density_g_per_cm3": 4.18, "hydrostatic_bulk_modulus_GPa": 58.8, "bulk_modulus_bounds_GPa": [58.8, 76.3], "shear_modulus_bounds_GPa": [17.2, 33.1], "universal_anisotropy_index": 4.9, "bulk_over_shear_modulus": 2.69, "young_moduli_along_x_y_z_GPa": [203, 109, 54.1], "linear_compressibilities_along_x_y_z_per_TPa": [1.81, 3.14, 12.1], "longitudinal_sound_speed_km_per_s": 4.92, "transverse_sound_speed_km_per_s": 2.45, "mean_sound_speed_km_per_s": 2.75, "debye_temperature_K": 338, "minimum_lattice_thermal_conductivity_W_per_m_K": 0.93}, "structure": {"origin_choice": 2, "cell": {"a": 3.78, "b": 8.802, "c": 10.251}, "sites": [["Na", "2a", 0.25, 0.25, 0.0693], ["Nb", "2b", 0.25, 0.75, 0.4813], ["Nb", "4e", 0.25, 0.0564, 0.7501], ["O", "2a", 0.25, 0.25, 0.577], ["O", "2a", 0.25, 0.25, 0.8441], ["O", "4e", 0.25, 0.578, 0.8758], ["O", "4e", 0.25, 0.5895, 0.3038], ["O", "4e", 0.25, 0.5924, 0.5943]], "relaxed_in": "r²SCAN", "starting_structure": "a calculated one from the Materials Project"}, "ground_state": {"method": "r²SCAN", "program": "dft", "energy_above_hull_meV_per_atom": 23, "magnetic_order": "none"}, "notes_on_the_results": {"notes": ["The crystal is so anisotropic that its polycrystal's shear modulus, and what follows from that, is only a rough guide.", "The remaining notes are on the crystal's structure and ground state.", "The crystal lies 23 meV per atom above another structure of this formula, one built by analogy with a form of LiNb₃O₈, in space group P2_1/c."]}, "run_times": {"this_property": ["r²SCAN relaxation in a fixed cell for the elastic constants, 7 runs (24 atoms, 72 k-points): from 23 s (3 steps) to 2.6 min (7 steps) on 4 vCPUs, summing to 8.3 min."]}}